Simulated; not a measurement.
{"material": "amorphous SiO₂/largely crystalline HfO₂ with an oxide layer of 75% Na and 25% Li", "family": "dipole layers between amorphous silica and largely crystalline hafnia", "design": {"dopant": "Li", "codopant": "Na", "share": 75}, "added_cations_1e14_per_cm2": {"Li": 1.81, "Na": 5.44}, "method": "Learned potentials made this structure. NEP89 quenched the two films, and PET-MAD relaxed them, and then, with every mass set to 25 u, melted the middle of the stack at 5000 K, held it at 3200 K for 4.5 ps, cooled it to 1400 K in 9 ps and then to 100 K, and relaxed it. r²SCAN at 500 eV (PAW, Γ point, dipole correction) then relaxed it for up to 12 steps, towards 0.12 eV/Å. Atoms tagged 0 stayed where the potentials put them, and those tagged 2 moved as one body. The undoped stacks' and crystalline oxides' values were calculated beforehand in the DFT code, with the same PAW files. A threshold shift is the vacuum step of a blank, which is the same stack with a layer of HfO₂, less this stack's.", "check_against_measurements": "This method missed its check: for six elements, differences between mean shifts were 0.32 V off, where 0.25 was allowed and predicting no change gives 0.44. That supports a large change's direction, and not its size. The other quantities are unchecked. No measured shift was compared for Li. No measured shift was compared for Na.", "limits": "There is no silicon channel, gate metal or fixed charge, and the layer was put at the interface by hand. The potentials have no explicit long-range electrostatics. PET-MAD's energies favour large dipoles more than r²SCAN's do, so it probably exaggerates differences between layers. The slab's free faces can set its gap. The melt's height is fixed by an assumed volume for each oxide, which the added thickness mostly repeats.", "note": "This is one small glass. Its step scatters from glass to glass by 0.6 to 1.2 V, depending on the layer, so only the mean of many is a prediction. A state's shares are as the DFT code divides it among the atoms, and another division would give other shares.", "zero_of_the_shifts": "The blank only adds HfO₂ to HfO₂, which should shift nothing, yet its vacuum step lies 0.26 ± 0.05 V from that of the stack with no layer, for an unknown cause. So the zero of these shifts is unsure by about that much, and those from the blank were mostly more negative than the measured ones.", "threshold_shift_of_all_cells_V": {"mean": -1.454, "standard_error": 0.088, "cells": 125, "mean_from_the_stack_with_no_layer": -1.189}, "r2SCAN": {"vacuum_step_hafnia_less_silica_eV": 0.246, "slab_gap_eV": 3.682, "highest_filled_state_shares": {"O": 0.92, "Si": 0.04, "Hf": 0.01, "Li": 0.0, "Na": 0.03}, "lowest_empty_state_shares": {"O": 0.67, "Si": 0.26, "Hf": 0.01, "Li": 0.0, "Na": 0.06}, "threshold_shift_V": -0.98, "largest_force_left_eV_per_angstrom": 0.052, "dopants": {"Li": {"effective_coordination_number": 3.86, "oxygen_bond_angstrom": 1.94, "share_of_its_oxygens_on_Si": 0.25, "share_of_its_oxygens_on_Hf": 1.0}, "Na": {"effective_coordination_number": 3.45, "oxygen_bond_angstrom": 2.323, "share_of_its_oxygens_on_Si": 0.76, "share_of_its_oxygens_on_Hf": 0.47}}, "Si_O_Si_bridges": 43, "oxygens_on_one_Si": 10, "O_O_bonds": 0}, "structure_from_the_learned_potentials": {"cell_angstrom": [10.5, 10.5, 28.0], "elements": "O O Si O O O O O O O Si O O O Si Si O O Si Si O O Si Si O O Si O Si Si O Si Si Si Si Si O Si Si O Si O Si O O O O O Si O O O O O O Si O O O O O O O Si O O Si O O O O O O Hf Hf Hf O O O Hf O O O O O Hf O O O Hf Hf Hf O O O Hf O O O O O Hf O O O O O O O Hf O O O O Hf O Hf O O Hf Hf O O O Hf O O O O O Hf O Hf Hf Hf Hf O Hf O O O Hf O Hf O Li Na Na O Na O Na Li Na O Na", "tags": "101000101101001011110110100000111000111111111010111100001000001000010111221122212111221111121222212112122121221211111212211122222221111211122221111111111111", "positions_angstrom": [[8.274, 8.913, 9.972], [10.096, 2.97, 6.114], [0.751, 9.617, 11.224], [10.276, 7.886, 8.237], [8.275, 9.634, 7.593], [0.673, 5.413, 7.355], [8.592, 4.827, 10.378], [6.567, 9.819, 5.449], [1.096, 6.236, 9.786], [0.375, 0.391, 12.149], [7.968, 6.648, 6.463], [5.772, 2.116, 16.246], [10.433, 0.871, 7.658], [6.603, 4.826, 8.455], [7.162, 5.758, 12.499], [10.237, 1.318, 6.104], [6.13, 4.364, 15.031], [8.446, 1.24, 13.154], [7.138, 0.289, 12.971], [2.225, 5.466, 10.702], [8.426, 7.992, 5.607], [3.828, 2.28, 11.196], [4.584, 1.542, 12.439], [3.906, 7.888, 8.013], [3.43, 6.563, 10.863], [9.047, 0.356, 5.479], [1.273, 0.52, 8.489], [5.052, 3.951, 6.633], [8.095, 9.594, 5.981], [8.754, 8.41, 8.545], [3.692, 0.343, 12.943], [3.574, 8.176, 11.031], [3.169, 2.692, 9.782], [2.573, 0.771, 5.949], [4.541, 2.48, 7.084], [5.128, 10.182, 6.114], [2.172, 8.908, 11.412], [9.928, 1.697, 12.488], [8.541, 8.397, 11.497], [8.026, 6.934, 11.729], [7.007, 4.514, 9.983], [4.48, 8.421, 12.325], [5.116, 3.151, 15.166], [2.778, 4.241, 9.753], [1.861, 4.972, 12.152], [2.347, 10.496, 7.385], [6.073, 1.0, 11.923], [4.578, 6.407, 7.864], [8.981, 3.296, 9.944], [9.723, 2.316, 10.944], [6.191, 5.08, 11.24], [7.368, 2.862, 9.845], [7.896, 7.128, 8.032], [5.435, 1.147, 6.796], [3.135, 2.264, 6.288], [9.962, 4.317, 7.076], [7.705, 9.424, 12.377], [4.354, 2.448, 8.69], [2.32, 7.533, 7.774], [6.473, 6.124, 6.106], [8.878, 5.3, 6.353], [1.109, 0.936, 5.268], [4.084, 8.595, 9.501], [0.96, 6.769, 8.249], [9.624, 3.639, 8.523], [4.681, 8.892, 6.999], [5.628, 5.337, 7.256], [1.923, 1.777, 9.298], [3.78, 10.468, 5.19], [10.151, 8.487, 11.634], [0.042, 2.751, 13.457], [0.742, 10.017, 9.637], [5.716, 5.691, 20.8], [6.971, 2.189, 22.381], [3.207, 0.212, 17.451], [3.658, 7.512, 17.321], [8.44, 5.693, 20.986], [5.717, 2.19, 20.799], [5.679, 0.44, 22.756], [6.126, 6.332, 15.453], [5.678, 7.446, 22.755], [1.309, 0.696, 17.872], [7.365, 5.622, 17.073], [7.225, 7.579, 18.709], [0.424, 3.942, 22.747], [9.556, 7.442, 21.274], [2.264, 8.845, 17.947], [10.053, 7.417, 19.093], [6.885, 3.684, 18.692], [4.437, 9.382, 14.15], [5.716, 2.099, 18.485], [6.974, 9.188, 22.381], [6.866, 0.442, 18.073], [3.192, 2.192, 20.995], [5.72, 9.187, 20.798], [9.554, 3.942, 21.273], [0.425, 0.441, 22.748], [7.438, 7.81, 15.713], [8.441, 9.191, 20.987], [6.247, 10.377, 14.287], [9.342, 2.449, 16.964], [4.304, 7.444, 21.285], [9.714, 9.034, 17.04], [8.121, 7.44, 22.804], [2.866, 3.942, 22.808], [4.622, 7.453, 19.114], [5.678, 3.944, 22.756], [2.303, 6.041, 17.773], [8.119, 3.942, 22.8], [1.716, 9.19, 22.381], [3.751, 2.148, 17.742], [0.424, 7.441, 22.748], [6.089, 6.494, 13.444], [3.616, 3.725, 15.568], [6.118, 5.557, 18.697], [9.986, 5.84, 16.947], [10.483, 2.214, 18.457], [0.467, 5.686, 20.791], [4.47, 4.142, 19.139], [1.718, 5.689, 22.38], [6.973, 5.692, 22.381], [9.683, 4.033, 19.189], [1.435, 3.667, 18.086], [4.902, 9.238, 17.167], [9.555, 0.442, 21.275], [3.189, 9.194, 20.995], [2.865, 0.442, 22.81], [3.19, 5.693, 20.994], [0.464, 2.19, 20.793], [8.121, 0.44, 22.803], [4.305, 0.442, 21.286], [4.299, 7.539, 15.263], [8.644, 7.303, 17.214], [0.353, 9.373, 18.58], [6.055, 9.239, 18.786], [4.306, 3.944, 21.284], [8.151, 4.784, 13.211], [3.264, 4.143, 17.515], [4.814, 5.749, 17.101], [0.466, 9.187, 20.793], [8.437, 2.191, 20.987], [1.718, 2.191, 22.38], [2.864, 7.442, 22.808], [0.472, 5.533, 18.585], [4.52, 0.295, 19.195], [8.409, 4.012, 17.625], [8.712, 3.435, 14.855], [6.393, 0.836, 9.578], [3.363, 10.373, 15.511], [10.181, 4.989, 12.526], [4.828, 2.605, 13.629], [3.998, 5.862, 12.999], [6.018, 0.277, 16.177], [2.16, 3.156, 13.742], [9.67, 0.421, 19.196], [8.67, 0.406, 16.522]]}, "structure_after_r2SCAN": {"cell_angstrom": [10.5, 10.5, 28.0], "elements": "O O Si O O O O O O O Si O O O Si Si O O Si Si O O Si Si O O Si O Si Si O Si Si Si Si Si O Si Si O Si O Si O O O O O Si O O O O O O Si O O O O O O O Si O O Si O O O O O O Hf Hf Hf O O O Hf O O O O O Hf O O O Hf Hf Hf O O O Hf O O O O O Hf O O O O O O O Hf O O O O Hf O Hf O O Hf Hf O O O Hf O O O O O Hf O Hf Hf Hf Hf O Hf O O O Hf O Hf O Li Na Na O Na O Na Li Na O Na", "tags": "101000101101001011110110100000111000111111111010111100001000001000010111221122212111221111121222212112122121221211111212211122222221111211122221111111111111", "positions_angstrom": [[8.263, 8.913, 9.964], [10.096, 2.97, 6.114], [0.73, 9.61, 11.232], [10.276, 7.886, 8.237], [8.275, 9.634, 7.593], [0.673, 5.413, 7.355], [8.593, 4.837, 10.356], [6.567, 9.819, 5.449], [1.1, 6.258, 9.787], [0.357, 0.389, 12.151], [7.968, 6.648, 6.463], [5.652, 2.155, 16.15], [10.433, 0.871, 7.658], [6.603, 4.826, 8.455], [7.068, 5.747, 12.446], [10.237, 1.318, 6.104], [6.232, 4.405, 15.089], [8.432, 1.288, 13.104], [7.123, 0.338, 12.933], [2.229, 5.487, 10.705], [8.426, 7.992, 5.607], [3.835, 2.361, 11.163], [4.611, 1.626, 12.39], [3.906, 7.888, 8.013], [3.423, 6.588, 10.912], [9.047, 0.356, 5.479], [1.273, 0.52, 8.489], [5.052, 3.951, 6.633], [8.095, 9.594, 5.981], [8.754, 8.41, 8.545], [3.678, 0.458, 12.882], [3.574, 8.202, 11.043], [3.155, 2.732, 9.761], [2.573, 0.771, 5.949], [4.541, 2.48, 7.084], [5.128, 10.182, 6.114], [2.148, 8.894, 11.426], [9.932, 1.712, 12.482], [8.502, 8.406, 11.498], [7.921, 6.966, 11.717], [7.014, 4.499, 9.968], [4.491, 8.532, 12.305], [5.125, 3.268, 15.083], [2.76, 4.278, 9.719], [1.826, 4.974, 12.138], [2.347, 10.496, 7.385], [6.076, 1.043, 11.856], [4.578, 6.407, 7.864], [8.99, 3.302, 9.946], [9.759, 2.334, 10.931], [6.152, 5.065, 11.172], [7.386, 2.856, 9.83], [7.896, 7.128, 8.032], [5.435, 1.147, 6.796], [3.135, 2.264, 6.288], [9.962, 4.317, 7.076], [7.695, 9.464, 12.364], [4.354, 2.448, 8.69], [2.32, 7.533, 7.774], [6.473, 6.124, 6.106], [8.878, 5.3, 6.353], [1.109, 0.936, 5.268], [4.07, 8.6, 9.497], [0.96, 6.769, 8.249], [9.624, 3.639, 8.523], [4.681, 8.892, 6.999], [5.628, 5.337, 7.256], [1.924, 1.794, 9.276], [3.78, 10.468, 5.19], [10.117, 8.483, 11.626], [0.042, 2.772, 13.445], [0.75, 10.022, 9.642], [5.626, 5.917, 20.658], [6.881, 2.415, 22.239], [3.112, 0.432, 17.289], [3.571, 7.722, 17.184], [8.349, 5.919, 20.844], [5.627, 2.416, 20.657], [5.589, 0.666, 22.614], [6.092, 6.414, 15.369], [5.587, 7.672, 22.614], [1.241, 0.915, 17.736], [7.348, 5.814, 17.01], [7.145, 7.811, 18.55], [0.334, 4.168, 22.606], [9.466, 7.667, 21.132], [2.208, 9.069, 17.84], [9.966, 7.638, 18.951], [6.778, 3.861, 18.544], [4.373, 9.511, 14.146], [5.62, 2.271, 18.373], [6.883, 9.414, 22.239], [6.804, 0.624, 18.013], [3.102, 2.418, 20.854], [5.63, 9.412, 20.656], [9.464, 4.167, 21.131], [0.335, 0.667, 22.606], [7.39, 7.907, 15.514], [8.351, 9.416, 20.846], [6.207, 10.482, 14.236], [9.307, 2.67, 16.844], [4.213, 7.67, 21.144], [9.661, 9.249, 16.891], [8.031, 7.666, 22.662], [2.776, 4.168, 22.666], [4.53, 7.694, 18.966], [5.588, 4.17, 22.614], [2.24, 6.254, 17.609], [8.028, 4.167, 22.658], [1.626, 9.416, 22.239], [3.652, 2.375, 17.613], [0.334, 7.667, 22.606], [5.939, 6.419, 13.368], [3.642, 3.934, 15.409], [6.061, 5.747, 18.588], [9.958, 6.088, 16.793], [10.44, 2.447, 18.343], [0.377, 5.911, 20.65], [4.376, 4.372, 19.005], [1.627, 5.915, 22.238], [6.883, 5.917, 22.239], [9.607, 4.267, 19.042], [1.377, 3.901, 17.957], [4.858, 9.445, 16.951], [9.464, 0.668, 21.133], [3.099, 9.42, 20.853], [2.775, 0.668, 22.668], [3.1, 5.919, 20.852], [0.374, 2.415, 20.652], [8.03, 0.666, 22.661], [4.215, 0.668, 21.145], [4.205, 7.639, 15.131], [8.592, 7.52, 17.066], [0.287, 9.589, 18.445], [5.947, 9.426, 18.653], [4.216, 4.17, 21.142], [8.09, 4.784, 13.127], [3.205, 4.357, 17.371], [4.774, 5.958, 16.993], [0.376, 9.413, 20.651], [8.347, 2.416, 20.845], [1.628, 2.417, 22.238], [2.774, 7.668, 22.667], [0.406, 5.756, 18.441], [4.412, 0.486, 19.034], [8.33, 4.186, 17.505], [8.628, 3.465, 14.782], [6.308, 0.882, 9.552], [3.144, 10.466, 15.37], [10.158, 4.982, 12.551], [4.892, 2.717, 13.542], [3.698, 6.063, 13.236], [6.046, 0.365, 16.128], [2.182, 3.137, 13.673], [9.608, 0.643, 19.046], [8.629, 0.641, 16.548]]}, "run_times": ["melt and quench of 2 cells with the learned potential PET-MAD, 64 runs (156 atoms): 2,071 to 7,393 s each on 4 vCPUs (AMD EPYC, Intel Xeon).", "r²SCAN relaxation, 126 runs (156 atoms): 105 to 1,042 s each on 16 vCPUs (AMD EPYC, Intel Xeon).", "HSE06 single point, 4 runs (156 atoms): 309 to 415 s each on 16 vCPUs (AMD EPYC)."]}